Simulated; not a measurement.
{"formula": "VCr2", "space_group": "Cmcm", "property": "altermagnetism and spin splitting", "method": {"name": "r²SCAN", "program": "dft", "known_error": "Its classing of a given order agreed with a second analysis for all 137 antiferromagnets in our tests, so it is as sure as the calculated order and structure."}, "notes": ["The remaining notes are on the crystal's structure and ground state.", "r²SCAN puts the magnetic metals Cr, Fe and Co too low in energy beside many of their compounds, so one that has been made can seem unstable, most of all where that element is among its competing phases.", "r²SCAN can give a metal moments that are too large, or that the real one lacks, and can choose the wrong order."], "structure": {"cell": {"a": 2.95, "b": 12.589, "c": 4.137}, "sites": [["V", "4c", 0, 0.0807, 0.25], ["Cr", "4c", 0, 0.4151, 0.25], ["Cr", "4c", 0, 0.7518, 0.25]], "relaxed_in": "r²SCAN", "starting_structure": "a calculated one from the Alexandria database"}, "values": {"is_altermagnet": false, "largest_spin_moment_within_a_sphere_μB": 2.22}, "ground_state": {"method": "r²SCAN", "program": "dft", "energy_above_hull_meV_per_atom": 27, "magnetic_order": "antiferromagnetic"}, "notes_on_the_results": {"notes": ["In the calculated order, spins are opposed in all of the Cr1–Cr2 pairs at 2.53 Å and in all of the Cr2–Cr2 pairs at 2.54 Å. An element's sites are numbered as they come in the structure. The real crystal's pattern can be another.", "It isn't an altermagnet, since a translation takes one spin's atoms to the other's, which makes the two spins' bands the same at every k-point. None of the orders that were searched is one."]}}